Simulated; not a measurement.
{"formula": "Ca3Au4P2", "space_group": "C2/m", "property": "plasma frequency and Fermi velocity", "method": {"name": "r²SCAN", "program": "The DFT code and BoltzTraP2 26.3.1", "known_error": "In our tests on 28 metals, its plasma frequencies missed the measured ones by 13% in the median and were mostly too high, most of all in the magnets Fe and FeSn, at 1.7 and 2.6 times the measured."}, "notes": ["BoltzTraP2 interpolated the bands from 845 irreducible k-points. The sums over the Fermi surface are at 300 K, without spin–orbit coupling. The plasma frequency is Drude's, unscreened. All electrons are taken to have one mean free path λ, which isn't calculated. Correlations that make electrons heavier are left out."], "structure": {"cell": {"a": 10.862, "b": 4.331, "c": 8.636, "beta": 108.68}, "sites": [["Ca", "2a", 0, 0, 0], ["Ca", "4i", 0.3336, 0, 0.3448], ["Au", "4i", 0.0517, 0, 0.373], ["Au", "4i", 0.2811, 0, 0.9253], ["P", "4i", 0.3945, 0, 0.7197]], "relaxed_in": "r²SCAN", "starting_structure": "a calculated one from the Alexandria database"}, "values": {"plasma_frequency_eV": 3.9, "rms_fermi_velocity_1e5_m_per_s": 8.75, "resistivity_times_mean_free_path_1e-16_ohm_m2": 28.9, "lowest_plasma_frequency_eV": 0.82, "highest_plasma_frequency_eV": 5.06, "resistivity_times_mean_free_path_along_best_axis_1e-16_ohm_m2": 17.2, "resistivity_times_mean_free_path_along_worst_axis_1e-16_ohm_m2": 602}, "ground_state": {"method": "r²SCAN", "program": "dft", "energy_above_hull_meV_per_atom": 15, "magnetic_order": "none"}, "notes_on_the_results": {"notes": ["The plasma frequency is 5.06 eV at 13° from [10−1], 4.41 along b and 0.82 along [101], with a root mean square of 3.90. On their own k-mesh, these sums have 0.16 states per eV and atom at the Fermi level.", "The resistivity times λ is 17.2 × 10⁻¹⁶ Ω m² at 14° from [10−1], 22.7 along b and 602 along [101], with a harmonic mean of 28.9."]}, "run_times": {"this_property": ["r²SCAN single point with band energies, 5 runs (9 atoms, 240 k-points): from 11 s (bands at 134 k-points) to 27 s (bands at 845 k-points) on 16 vCPUs (AMD EPYC), summing to 91 s.", "BoltzTraP2, band interpolation and Boltzmann transport, 3 runs (9 atoms): from 3 s (4 bands, 134 irreducible k-points) to 5 s (5 bands, 845 irreducible k-points) on 4 vCPUs (AMD EPYC), summing to 12 s.", "Together these used 25 vCPU-minutes."]}}